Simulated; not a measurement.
{"formula": "GdPuBr6", "space_group": "C2", "property": "orbital make-up of the electronic states", "method": {"name": "r²SCAN+rVV10, with Löwdin's projections of the states", "program": "our DFT code", "known_error": "In our tests on 61 crystals, our DFT code and VASP agreed within 0.05 eV on a centre and 1 point on a share nine times in ten, but another choice of orbitals often changes a share by 10 to 60% of itself, and typically moves a centre by 0.1 eV, or by 0.3 for an early metal's d and 0.7 for a metal's p."}, "notes": ["Our DFT code projects the states on free atoms' orbitals, made orthogonal by Löwdin's method, and our own script averages over energy, so counts and shares are approximate.", "A shell's centre is the mean energy of the middle 80% of its filled states, over all its element's atoms, and its marks are the means around their 10% and 90% points. Its count includes its share of the bonds, so a formally empty shell has one too.", "r²SCAN puts Gd's filled 4f states about 3 eV too high, and its empty ones too low.", "In reality the 5f states of Pu are much changed by spin–orbit coupling and by correlation, which are left out, so their figures are only a rough guide.", "The shares of the highest filled and the lowest empty state are means over any states that are degenerate with them. Those within 0.3 eV can differ, since a flatter band nearby can outweigh that state.", "The rest of the states lies in shells that aren't named, such as most elements' outer s, or in no orbital, as between the atoms. Most metals' empty p shells aren't projected on, so their neighbours' counts and shares take in part of that weight.", "The d shells of Gd and Pu are wide enough to take in part of the neighbours' states, so their weight in the filled states can be too high.", "These states are calculated without spin–orbit coupling, which would split Br 4p and Gd 4f.", "The remaining notes are on the crystal's structure and ground state.", "A partly filled 5f shell has several states in r²SCAN, and a calculation can end in one that is up to 0.1 eV per atom above the lowest, with another gap and another ranking of the magnetic orders.", "r²SCAN puts the filled 5f levels of plutonium too high and the empty ones too low, so the real gap may be much wider than r²SCAN's, as it was by 1.5 to 2 eV in our tests of three dioxides.", "With spin–orbit coupling a gap in r²SCAN+rVV10 is usually too narrow, so it needn't be nearer the real one than the gap without.", "r²SCAN+rVV10 can choose the wrong magnetic order, or give one to a crystal that really has none."], "caution": "The crystal's structure or ground state is in some doubt; see the notes after the results.", "values": {"filled_shells": {"Gd 5d": {"electrons_per_atom": 1.7, "centre_eV": null, "lower_mark_eV": null, "upper_mark_eV": -2.4}, "Gd 4f": {"electrons_per_atom": 7.1, "centre_eV": -5.17, "lower_mark_eV": -5.2, "upper_mark_eV": -5.1}, "Pu 6d": {"electrons_per_atom": 1.9, "centre_eV": null, "lower_mark_eV": null, "upper_mark_eV": -2.5}, "Pu 5f": {"electrons_per_atom": 5.3, "centre_eV": -0.58, "lower_mark_eV": -2.1, "upper_mark_eV": 0.0}, "Br 4p": {"electrons_per_atom": 5.3, "centre_eV": -2.77, "lower_mark_eV": -3.8, "upper_mark_eV": -1.9}}, "shares_within_0.3_eV_of_the_valence_band_top_percent": {"Pu 5f": 94, "Br 4p": 5, "the rest": 1}, "shares_within_0.3_eV_of_the_conduction_band_bottom_percent": {"Pu 5f": 90, "Br 4p": 7, "Gd 4f": 1, "Gd 5d": 1, "the rest": 1}, "shares_of_the_highest_filled_state_percent": {"Pu 5f": 98, "Br 4p": 1}, "shares_of_the_lowest_empty_state_percent": {"Pu 5f": 92, "Br 4p": 4, "Gd 5d": 2, "the rest": 1}, "other_spins_edge_below_the_valence_band_top_eV": 1.58, "other_spins_edge_above_the_conduction_band_bottom_eV": 1.44, "top_and_bottom_have_opposite_spins": false}, "structure": {"cell": {"a": 7.292, "b": 12.52, "c": 6.753, "beta": 111.08}, "sites": [["Gd", "2a", 0, 0, 0], ["Pu", "2a", 0, 0.6673, 0], ["Br", "4c", 0.2346, 0.8355, 0.2556], ["Br", "4c", 0.24, 0.005, 0.7519], ["Br", "4c", 0.2476, 0.6583, 0.7491]], "relaxed_in": "r²SCAN+rVV10", "starting_structure": "a calculated one from the Open Quantum Materials Database"}, "ground_state": {"method": "r²SCAN+rVV10", "program": "our DFT code", "energy_above_hull_meV_per_atom": 40, "magnetic_order": "ferrimagnetic", "kind_of_order_is_decided_in_this_method": false}, "notes_on_the_results": {"notes": ["Part of Gd 5d lies far down, among the s bands, which pull its lower mark down to −14.1 eV, and can pull its centre too, which comes out at −4.24 eV, so neither is given as a value.", "Part of Pu 6d lies far down, among the s bands, which pull its lower mark down to −15.0 eV, and can pull its centre too, which comes out at −5.36 eV, so neither is given as a value.", "Energies are from the valence-band top, and states are counted down to −12 eV, or −17 for Gd 5d, Pu 6d and Br 4p. A shell may have gaps between its marks, so its centre is a mean and needn't be a level. Weight in a distant band can pull a mark far out, and the centre too.", "The remaining notes are on the crystal's structure and ground state.", "The ground state's moments on plutonium are the spins alone, without the orbital moments that spin–orbit coupling brings. The real moments on plutonium, and their order, may be quite different, or they may vanish.", "The magnetic order is undecided, since the lowest states are too close to rank with confidence."]}, "run_times": {"this_property": ["Our DFT code, r²SCAN+rVV10 single point with density of states (8 atoms, 100 k-points, 900-point k-mesh for the density of states, spin-polarised): 3.6 min on 16 vCPUs (Intel Xeon)."]}}